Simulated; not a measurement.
{"material": "amorphous Sn₇₇Zn₁₃Mg₁₀ oxide", "family": "amorphous oxide semiconductors", "design": {"base": "Sn", "second": "Zn", "second_percent": 13, "third": "Mg", "third_percent": 10, "fourth": null, "fourth_percent": 0}, "nominal_atomic_percent": {"Mg": 3.61, "O": 63.9, "Sn": 27.8, "Zn": 4.69}, "method": "One cell of this glass, which learned potentials quenched from the melt and DFT then relaxed. One cell's values scatter about the glass's. Springs kept the hot anions from pairing. So fast a quench leaves more disorder than a real glass has, and the composition may really crystallise or unmix. VASP then calculated the cells in r²SCAN+rVV10 at one k-point, without spin. A cell counts as relaxed if no force is over 0.15 eV/Å. A learned potential proposes how the ions follow a strain or a field, and directions in which it slides are pinned. That can leave one cell's modulus a fifth too high. The moduli are Voigt's averages, an upper bound. Neighbours are counted within 1.32 times the cation's usual distance to its three nearest anions, and their means are over the cations. The mean bond length averages each kind of bond's median. The formation energy is from the elements' crystals and molecules, whose runs had their own cutoff and k-meshes, with no correction. The electrons' responses are plain r²SCAN's. ε∞ is from our DFT code, by perturbation theory on a 3×3×3 mesh, with the cells as VASP had relaxed them. The ions' part of κ is VASP's, with Born charges from a finite field at one k-point. The spectrum is VASP's, of independent electrons on a 3×3×3 mesh, with the empty bands raised by HSE06's shift. Tauc's line is fitted where α is 30,000 to 200,000 per cm, and no gap is given where it ends well below the cells' lowest transitions. The index is at 633 nm, from our DFT code's ε∞, with that spectrum's dispersion.", "check_against_measurements": {"summary": "Against measurements on dense films and bulk glasses of oxides and oxynitrides, this method's mean error, and its root-mean-square error in a change, were: density 1% low and 5% (45 cases); Young's modulus 18% low and 21% (29 cases); index 1% high and 3% (34 cases); dielectric constant κ 3% low and 37% (76 cases); Tauc gap 13% low and 23% (31 cases, and 1 with no value). Over amorphous materials of all sorts, they were 1% high and 2% for 50 bond lengths, and 1% high and 13% for 53 coordination numbers. No formation energy or thermal conductivity was compared. Those cases had ε∞ from VASP's finite field at one k-point, so the index and κ with our DFT code's ε∞ haven't been compared with measurements.", "properties": {"density": {"bar": "met", "least_change_taken_as_resolved": "12%"}, "Young's modulus": {"bar": "missed, with an error in a change of 21% (23% among films), against a bar of 11% and 64% for predicting no change", "least_change_taken_as_resolved": "26%"}, "refractive index": {"bar": "missed, with an error in a change of 4.1% among films, against a bar of 3.5% and 19% for predicting no change", "least_change_taken_as_resolved": "7%"}, "dielectric constant κ": {"bar": "missed, with an error in a change of 37% (45% among films), against a bar of 15% and 90% for predicting no change", "least_change_taken_as_resolved": "57%"}, "mean bond length": {"bar": "missed, with an error in a change of 2.7% among films, against a bar of 2% and 22% for predicting no change", "least_change_taken_as_resolved": "4%"}, "mean coordination number": {"bar": "missed, with an error in a change of 13% (15% among films), against a bar of 10% and 69% for predicting no change", "least_change_taken_as_resolved": "17%"}}}, "atoms_in_the_cell": {"Mg": 3, "O": 64, "Sn": 28, "Zn": 5}, "density_g_per_cm3": 6.229, "youngs_modulus_gpa": 116.175, "mean_coordination": 5.694, "mean_bond_length_angstrom": 2.057, "formation_energy_ev_per_atom": -1.796, "static_dielectric_constant": 13.575, "refractive_index": 2.091, "bulk_modulus_gpa": 113.113, "shear_modulus_gpa": 43.713, "electronic_dielectric_constant": 4.16, "hse06_gap_between_levels_at_gamma_ev": 2.206, "failures": [], "structure_from_the_learned_potential": {"cubic_cell_side_angstrom": 10.836, "positions_angstrom": {"Mg": [[6.262, 8.645, 1.999], [2.528, 1.232, 9.992], [10.045, 6.08, 7.468]], "O": [[5.344, 5.05, 8.583], [4.189, 1.438, 5.98], [0.483, 2.573, 6.363], [6.37, 9.692, 10.579], [0.615, 10.202, 2.668], [7.856, 2.36, 9.552], [8.971, 3.101, 5.045], [2.554, 8.385, 2.152], [10.73, 5.115, 3.22], [3.827, 2.803, 10.323], [1.59, 4.858, 8.638], [8.144, 8.402, 1.405], [0.822, 0.837, 0.506], [6.443, 4.749, 0.198], [4.962, 8.018, 8.871], [6.597, 3.142, 6.65], [8.704, 0.19, 3.514], [6.979, 8.392, 6.629], [6.519, 1.558, 4.293], [9.426, 3.232, 1.493], [6.859, 3.153, 2.344], [10.561, 8.843, 0.605], [5.089, 4.137, 4.671], [10.469, 6.811, 9.294], [3.409, 4.401, 6.792], [0.748, 5.334, 6.103], [5.836, 10.555, 2.473], [1.633, 8.067, 5.119], [0.077, 2.051, 3.654], [7.443, 7.202, 9.544], [5.124, 7.369, 1.049], [4.337, 4.837, 1.797], [4.316, 9.557, 4.26], [0.341, 3.432, 10.466], [2.259, 7.329, 7.774], [7.117, 5.464, 5.753], [9.403, 8.365, 3.815], [4.204, 9.591, 6.864], [3.916, 10.817, 9.267], [6.117, 1.444, 0.534], [6.426, 7.923, 3.926], [9.398, 5.859, 0.752], [7.759, 5.285, 3.309], [9.528, 4.147, 7.855], [3.064, 0.145, 1.053], [2.891, 5.938, 3.706], [4.431, 6.718, 5.991], [2.359, 8.381, 10.256], [8.843, 0.903, 6.761], [8.732, 9.753, 9.286], [10.062, 8.564, 7.35], [1.384, 10.294, 8.595], [9.513, 6.674, 5.691], [8.654, 0.486, 0.962], [3.527, 5.939, 10.321], [2.158, 3.336, 4.631], [2.599, 0.579, 3.885], [6.608, 0.123, 8.205], [1.404, 6.091, 0.834], [0.044, 10.462, 5.721], [1.88, 3.332, 1.999], [4.293, 2.284, 2.617], [10.238, 1.46, 8.871], [2.237, 2.289, 8.31]], "Sn": [[5.38, 4.941, 6.614], [1.557, 1.365, 2.378], [2.596, 2.531, 6.376], [10.33, 10.454, 7.955], [7.033, 3.62, 4.538], [0.133, 3.929, 4.734], [0.408, 3.236, 8.481], [7.249, 1.13, 2.374], [8.232, 2.624, 7.641], [5.504, 6.442, 10.071], [1.616, 6.56, 9.636], [2.446, 6.331, 5.871], [4.627, 0.713, 3.978], [10.554, 8.439, 5.461], [9.151, 7.634, 10.587], [9.525, 9.64, 2.216], [9.767, 1.114, 4.988], [8.015, 4.627, 1.44], [3.288, 6.612, 1.61], [7.97, 6.874, 4.526], [7.468, 0.479, 10.056], [3.089, 9.113, 8.454], [1.585, 9.601, 0.832], [5.143, 3.205, 0.854], [3.494, 4.03, 3.385], [6.766, 8.928, 8.561], [0.265, 4.498, 1.353], [5.3, 8.479, 5.572]], "Zn": [[4.847, 0.527, 7.577], [3.467, 4.212, 9.046], [4.783, 10.65, 0.3], [2.38, 9.379, 3.862], [10.01, 1.874, 0.081]]}}, "structure_relaxed_by_dft": {"cubic_cell_side_angstrom": 10.817, "positions_angstrom": {"Mg": [[6.248, 8.625, 2.008], [2.523, 1.229, 9.973], [10.004, 6.057, 7.463]], "O": [[5.34, 5.039, 8.563], [4.187, 1.441, 5.965], [0.462, 2.541, 6.334], [6.366, 9.672, 10.557], [0.617, 10.184, 2.678], [7.851, 2.366, 9.548], [8.948, 3.096, 5.02], [2.555, 8.373, 2.156], [10.71, 5.135, 3.212], [3.808, 2.797, 10.299], [1.582, 4.845, 8.614], [8.129, 8.385, 1.41], [0.825, 0.839, 0.505], [6.426, 4.737, 0.185], [4.958, 8.007, 8.85], [6.564, 3.125, 6.639], [8.701, 0.2, 3.519], [6.976, 8.395, 6.617], [6.507, 1.555, 4.289], [9.403, 3.225, 1.504], [6.846, 3.142, 2.337], [10.544, 8.835, 0.6], [5.079, 4.131, 4.648], [10.449, 6.8, 9.277], [3.401, 4.378, 6.767], [0.746, 5.315, 6.097], [5.83, 10.539, 2.458], [1.634, 8.045, 5.115], [0.079, 2.053, 3.631], [7.434, 7.186, 9.521], [5.121, 7.355, 1.049], [4.33, 4.829, 1.785], [4.319, 9.539, 4.245], [0.333, 3.435, 10.449], [2.258, 7.316, 7.756], [7.104, 5.452, 5.746], [9.385, 8.358, 3.813], [4.196, 9.582, 6.846], [3.913, 10.8, 9.257], [6.106, 1.439, 0.527], [6.416, 7.909, 3.925], [9.37, 5.853, 0.747], [7.741, 5.276, 3.294], [9.497, 4.126, 7.829], [3.064, 0.152, 1.068], [2.893, 5.938, 3.706], [4.433, 6.704, 5.984], [2.36, 8.369, 10.241], [8.824, 0.891, 6.742], [8.725, 9.736, 9.281], [10.02, 8.54, 7.341], [1.384, 10.266, 8.577], [9.504, 6.641, 5.675], [8.644, 0.476, 0.966], [3.52, 5.928, 10.3], [2.146, 3.342, 4.619], [2.592, 0.591, 3.898], [6.605, 0.142, 8.191], [1.396, 6.098, 0.837], [0.066, 10.436, 5.724], [1.873, 3.344, 1.997], [4.271, 2.275, 2.606], [10.226, 1.443, 8.864], [2.225, 2.268, 8.285]], "Sn": [[5.367, 4.922, 6.599], [1.569, 1.371, 2.371], [2.576, 2.51, 6.35], [10.312, 10.426, 7.943], [7.02, 3.613, 4.524], [0.118, 3.934, 4.717], [0.398, 3.224, 8.468], [7.247, 1.127, 2.375], [8.197, 2.603, 7.625], [5.496, 6.432, 10.045], [1.613, 6.547, 9.613], [2.446, 6.31, 5.865], [4.622, 0.712, 3.968], [10.538, 8.412, 5.455], [9.135, 7.63, 10.569], [9.511, 9.626, 2.215], [9.779, 1.116, 4.988], [7.993, 4.614, 1.427], [3.285, 6.603, 1.603], [7.96, 6.856, 4.515], [7.458, 0.483, 10.045], [3.089, 9.095, 8.441], [1.587, 9.582, 0.839], [5.128, 3.193, 0.848], [3.485, 4.03, 3.374], [6.764, 8.92, 8.548], [0.258, 4.505, 1.347], [5.294, 8.464, 5.566]], "Zn": [[4.838, 0.544, 7.57], [3.456, 4.202, 9.019], [4.781, 10.63, 0.314], [2.369, 9.367, 3.871], [9.99, 1.872, 0.092]]}}, "run_times": ["r²SCAN response to a field in our DFT code, 4 runs (100 to 102 atoms): 28 to 35 s each on one H100."]}